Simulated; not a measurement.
{"formula": "C7H6N2O3S2", "space_group": "C2/c", "property": "relaxed structure and formation energy", "method": {"name": "r²SCAN+rVV10", "program": "dft", "known_error": "On molecular and organic crystals with hydrogen in our tests, none with a Hubbard U, it put 14 formation energies 0.1 eV per atom below their measured enthalpies, and made volumes 5% too small, on average. Its competing phases and elements may have used any of our builds. Put on one zero, their energies agreed within 0.13 meV per atom in nine of ten, but about one magnetic run in fifty ended in another state."}, "notes": ["The hull is built from a list of measured and predicted phases of these elements, in the same method. Most of those were relaxed by a learned potential and then loosely by DFT, which in a few left the potential's cell as it was.", "The formation energy leaves out zero-point energy, which matters with so much hydrogen, and in our tests those of compounds rich in N–H bonds lay 0.06 to 0.19 eV per atom below their measured enthalpies.", "The cohesive energy is relative to free atoms, and not to free molecules.", "An organic compound can lie far above the hull and still keep, since its bonds change only over high barriers.", "The groups are judged by their atoms' distances, and leave out bonds to metals.", "A label such as C1 counts that element's sites, in the structure's order.", "The formation energy is relative to graphite, H₂ molecules, O₂ molecules, N₂ molecules and orthorhombic S₈.", "Our list of phases has no other structure of this formula, so none was compared.", "In a crystal of molecules, the gap in r²SCAN+rVV10 was typically 35 to 45% narrower than by G₀W₀ in our tests."], "values": {"formation_energy_eV_per_atom": -0.339, "energy_above_hull_meV_per_atom": 180, "cohesive_energy_eV_per_atom": 4.95, "band_gap_eV": 3.65, "gap_is_direct": false, "least_direct_gap_eV": 3.7, "density_g_per_cm3": 1.88, "volume_Å3_per_atom": 10.19, "magnetic_order": "none", "covalent_groups_of_non_metals_per_formula_unit": {"C7H6N2O3S2": 1}, "dimensions_of_bonding": 0, "is_polar": false, "nearest_neighbours_Å": {"H–N": 1.02, "C–H": 1.08, "C–N": 1.31, "C–C": 1.38, "O–S": 1.46, "C–S": 1.74}, "neighbours": {"C1": "1 N at 1.38 Å and 2 C at 1.39 and 1.40 Å", "C2, C5 and C6": "1 H at 1.08 Å and 2 C at 1.38 to 1.40 Å (C–C–C 117 to 120°)", "C3 and C4": "2 C at 1.39 to 1.40 Å (121 to 122° apart) and 1 S at 1.75 to 1.77 Å", "C7": "2 N at 1.31 and 1.34 Å (125° apart) and 1 S at 1.74 Å", "H1 and H6": "1 N at 1.03 Å, facing 1 O at 1.71 to 1.73 Å (N–H···O 155 to 163°)", "H2, H3 and H5": "1 C at 1.08 Å", "H4": "1 N at 1.02 Å, facing 1 O at 2.06 Å (N–H···O 147°)", "O1, O2 and O3": "1 S at 1.46 to 1.47 Å", "N1": "1 H at 1.03 Å and 2 C at 1.34 and 1.38 Å (C–N–C 115°)", "N2": "2 H at 1.02 and 1.03 Å (119° apart) and 1 C at 1.31 Å", "S1": "3 O (2 at 1.46 and 1 at 1.47 Å) and 1 C at 1.77 Å", "S2": "2 C at 1.74 and 1.75 Å (90° apart)"}, "lowest_mixture_of_other_formulas": [{"formula": "(NH4)2SO4", "space_group": "Pna2_1", "share_of_atoms": 0.562, "formation_energy_eV_per_atom": -0.92, "structure_is_from": "the Materials Project"}, {"formula": "C", "share_of_atoms": 0.35}, {"formula": "S", "share_of_atoms": 0.062}, {"formula": "N2", "space_group": "P4_2/mnm", "share_of_atoms": 0.025, "formation_energy_eV_per_atom": -0.047, "structure_is_from": "the Materials Project"}], "energy_above_that_mixture_meV_per_atom": 180}, "structure": {"cell": {"a": 18.715, "b": 8.115, "c": 12.526, "beta": 121.06}, "sites": [["C", "8f", 0.0016, 0.0222, 0.3769], ["C", "8f", 0.0103, 0.3195, 0.1228], ["C", "8f", 0.0471, 0.1648, 0.1516], ["C", "8f", 0.0763, 0.326, 0.4372], ["C", "8f", 0.0881, 0.0297, 0.4413], ["C", "8f", 0.1252, 0.1838, 0.4716], ["C", "8f", 0.1287, 0.0924, 0.7321], ["H", "8f", 0.0185, 0.2321, 0.6571], ["H", "8f", 0.0476, 0.4304, 0.149], ["H", "8f", 0.125, 0.0817, 0.9636], ["H", "8f", 0.1703, 0.3224, 0.803], ["H", "8f", 0.1925, 0.1927, 0.5182], ["H", "8f", 0.2465, 0.1706, 0.8372], ["O", "8f", 0.0641, 0.362, 0.8856], ["O", "8f", 0.1637, 0.4481, 0.0991], ["O", "8f", 0.1913, 0.502, 0.9319], ["N", "8f", 0.0464, 0.1185, 0.6691], ["N", "8f", 0.1852, 0.2077, 0.7875], ["S", "8f", 0.1278, 0.4818, 0.9656], ["S", "8f", 0.1532, 0.1148, 0.2326]], "relaxed_in": "r²SCAN+rVV10", "before_relaxation": {"source": "a measured one from the Crystallography Open Database", "space_group": "C2/c", "cell": {"a": 18.909, "b": 8.236, "c": 12.968, "beta": 121.61}, "sites": [["C", "8f", 0.003, 0.0237, 0.3778], ["C", "8f", 0.0103, 0.3167, 0.1243], ["C", "8f", 0.0458, 0.1631, 0.1521], ["C", "8f", 0.0762, 0.3254, 0.4366], ["C", "8f", 0.0895, 0.0328, 0.4424], ["C", "8f", 0.1255, 0.1857, 0.4713], ["C", "8f", 0.127, 0.0916, 0.7304], ["H", "8f", 0.0224, 0.2149, 0.6643], ["H", "8f", 0.0427, 0.4099, 0.1453], ["H", "8f", 0.122, 0.0606, 0.9653], ["H", "8f", 0.1697, 0.3113, 0.7985], ["H", "8f", 0.183, 0.1955, 0.5142], ["H", "8f", 0.2365, 0.1732, 0.8294], ["O", "8f", 0.0612, 0.3666, 0.8919], ["O", "8f", 0.1652, 0.454, 0.0943], ["O", "8f", 0.1859, 0.497, 0.9271], ["N", "8f", 0.045, 0.1168, 0.6674], ["N", "8f", 0.1832, 0.2055, 0.7847], ["S", "8f", 0.1259, 0.4828, 0.9642], ["S", "8f", 0.1521, 0.1132, 0.2335]]}}, "measured": ["Measured at 291 K: a = 18.909 Å, b = 8.236 Å, c = 12.968 Å and β = 121.61° (Kruszynski and Trzesowska-Kruszynska, Acta Crystallographica C, 2009; COD 2017460). The relaxed volume is 5.2% smaller. In the measured cell, the relaxed fractional coordinates put every atom but H within 0.13 Å of its measured place, and every H within 0.19 Å. A measured place of H is often rough, above all where it was found with X-rays, which hardly see H and put it too near the atom that it is bonded to."], "notes_on_the_results": {"notes": ["DFT reaches this structure both by itself and after a learned potential has taken the relaxation's first steps. No distortion of lower symmetry was looked for, except any that an order of spins or orbitals brings, so the crystal may be unstable against one.", "Its volume ends 5% smaller than in the measured structure from which it began. The calculation leaves out thermal and zero-point expansion.", "The strongest bonds, judged by their lengths, form separate C₇H₆O₃N₂S₂ groups, and the shortest contact between those is H–O at 1.71 Å. Between atoms other than H it is O–N at 2.68 Å.", "No moments survive from a start with parallel spins.", "The band gap is indirect, from the zone-boundary point k = (1, 0, 0) to a point near k = (0.33, 0, −0.44). At their nearest, the two edges' k-points lie 0.29 Å⁻¹ apart. The least direct gap lies at a point near k = (0.73, 0.07, 0.19). Here k is in the reciprocal axes of the conventional cell."]}, "run_times": {"relaxation_and_ground_state": ["The learned potential PET-MAD, first guess at the structure, which DFT may not use (80 atoms): 49 s on 4 vCPUs (AMD EPYC).", "r²SCAN+rVV10 single point, 2 runs (80 atoms, 12 k-points, spin-polarised): 15 to 20 s each on 16 vCPUs.", "r²SCAN+rVV10 relaxation, 3 runs (80 atoms): from 22 s (12 k-points, 8 steps) to 71 s (12 k-points, 12 steps) on 16 vCPUs (Intel Xeon), summing to 2.0 min.", "r²SCAN+rVV10 single point with band energies, 3 runs (80 atoms, 12 k-points): from 20 s (bands at 15 k-points) to 68 s (bands at 37 k-points) on 16 vCPUs (Intel Xeon), summing to 2.2 min.", "Together these used 79 vCPU-minutes."]}}